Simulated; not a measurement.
{"formula": "B6C", "space_group": "R-3m", "property": "dielectric response", "method": {"name": "r²SCAN perturbation theory, at 0 K", "program": "dft", "known_error": "In our tests against measurements, in r²SCAN, electronic permittivities were typically 5% off (81 crystals)."}, "notes": ["HSE06, or a U, can also open a gap in a crystal that is really a metal, and an insulator's response then doesn't apply to it."], "caution": "Some of these results are doubtful; see the notes after them.", "values": {"static_permittivity": null, "electronic_permittivity": null, "ionic_permittivity": null, "refractive_index": null, "principal_refractive_indices": null, "birefringence": null, "reflectance_below_the_gap": null, "electronic_polarisability_Å3_per_formula_unit": null, "static_permittivity_tensor": null, "electronic_permittivity_tensor": null, "born_charges_e": null, "infrared_active_frequencies_cm-1": null, "permittivity_that_each_adds": null, "other_optical_frequencies_cm-1": null, "highest_polar_longitudinal_frequency_cm-1": null}, "structure": {"cell": {"a": 5.541, "c": 12.218}, "sites": [["B", "18h", 0.1125, 0.8875, 0.3886], ["B", "18h", 0.1601, 0.8399, 0.1409], ["C", "6c", 0, 0, 0.1307]], "relaxed_in": "r²SCAN", "starting_structure": "a calculated one from the Open Quantum Materials Database"}, "ground_state": {"method": "r²SCAN", "program": "dft", "energy_above_hull_meV_per_atom": 54, "magnetic_order": "none"}, "notes_on_the_results": {"notes": ["No permittivity is given. In r²SCAN the crystal has no gap, so it screens a steady field completely.", "The crystal has no gap in r²SCAN, and a separate run found one of 0.13 eV in HSE06."]}}